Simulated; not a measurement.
{"formula": "CuP4Se3I", "space_group": "Cmce", "property": "electric field gradients and quadrupole couplings", "method": {"name": "r²SCAN+rVV10", "program": "dft", "known_error": "In our tests on 74 crystals, 83 quadrupole couplings of various elements lay typically 10% from the measured ones, and within 25% four times in five, though small ones can be far off."}, "notes": ["The gradients are for atoms at rest. Vzz is the tensor's principal value of largest size. A coupling is the size of eQVzz/h, for the isotope's tabulated quadrupole moment Q (Stone, IAEA, INDC(NDS)-0833, 2021). A site's number counts its element's sites in the structure's order.", "Spin–orbit coupling is left out, which can move the gradients at and beside I. In our tests it moved some heavy elements' by next to nothing, and Bi's in Bi₂Se₃ by over half.", "The remaining notes are on the crystal's structure and ground state.", "r²SCAN binds monovalent Cu in halides too weakly against divalent Cu and the metal, by 0.3 to 0.5 eV for each Cu atom in our tests against measurement. So it makes the real CuCl, CuBr and CuI unstable, and halides with less Cu too stable.", "r²SCAN+rVV10 puts Cu's and Ag's filled d levels too high, so such a compound's gap is typically 0.6 to 1.1 eV too narrow, and can close."], "caution": "Some of these results are doubtful; see the notes after them.", "values": {"sites": {"Cu": {"Vzz_1e21_V_per_m2": -0.98, "asymmetry": 0.98, "isotope": "63Cu", "quadrupole_coupling_size_MHz": 5.2, "highest_NQR_line_MHz": 2.99}, "P1": {"Vzz_1e21_V_per_m2": 6.82, "asymmetry": 0.79}, "P2": {"Vzz_1e21_V_per_m2": -9.74, "asymmetry": 0.03}, "P3": {"Vzz_1e21_V_per_m2": 7.28, "asymmetry": 0.74}, "Se1": {"Vzz_1e21_V_per_m2": -44.7, "asymmetry": 0.72}, "Se2": {"Vzz_1e21_V_per_m2": -46.4, "asymmetry": 0.67}, "I": {"Vzz_1e21_V_per_m2": 22.3, "asymmetry": 0.83, "isotope": "127I", "quadrupole_coupling_size_MHz": 371, "highest_NQR_line_MHz": 101}}}, "structure": {"cell": {"a": 7.731, "b": 22.562, "c": 10.627}, "sites": [["Cu", "8d", 0.1978, 0, 0], ["P", "8f", 0, 0.1161, 0.2862], ["P", "8f", 0, 0.2201, 0.5304], ["P", "16g", 0.1437, 0.0805, 0.4557], ["Se", "8f", 0, 0.215, 0.3174], ["Se", "16g", 0.2234, 0.1586, 0.5728], ["I", "8f", 0, 0.0337, 0.8132]], "relaxed_in": "r²SCAN+rVV10", "starting_structure": "a calculated one from the Materials Project"}, "ground_state": {"method": "r²SCAN+rVV10", "program": "dft", "energy_above_hull_meV_per_atom": 29, "magnetic_order": "none"}, "notes_on_the_results": {"notes": ["By Löwdin's projections, Cu's d orbitals hold 9.78 electrons, and dxy + dx²−y² − (dxz + dyz)/2 − dz² is −0.05, with z along the axis of Vzz. These counts move charge from anions to cations, so they compare only between sites with like neighbours, and to about 0.03 electron. A positive imbalance makes Vzz more positive, but uneven p orbitals, which aren't counted, often outweigh it.", "Where the asymmetry is near 1, Vzz's sign and axis say little."]}, "run_times": {"this_property": ["r²SCAN+rVV10 single point with electric field gradients (36 atoms, 48 k-points): 42 s on 16 vCPUs (Intel Xeon).", "r²SCAN+rVV10 single point (36 atoms, 48 k-points): 1.7 min on 16 vCPUs (Intel Xeon).", "Together these used 39 vCPU-minutes."]}}